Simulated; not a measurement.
{"formula": "MoNiP", "space_group": "P-62m", "property": "vacancy", "of": {"defect": "Mo vacancy", "charge": 0}, "method": {"name": "r²SCAN supercell, relaxed in a fixed cell", "program": "dft", "known_error": "In 25 pure metals the vacancy's energy was 0.3 eV from the measured one on average and up to 1.1 eV off; no alloy or metallic compound was checked, and of magnetic compounds only two oxides, whose O vacancies were 0.3 and 0.9 eV too high."}, "notes": ["It is in a supercell of 54 atoms that repeats every 9.5 Å.", "In the compound the chemical potential of Mo is at most its element's, and wherever it is lower, the vacancy costs less by as much."], "caution": "The crystal's structure or ground state is in some doubt; see the notes after the results.", "values": {"formation_energy_with_its_atom_put_in_its_element_eV": 0.33, "the_same_with_no_atom_moved_eV": 0.48, "element_as": "bcc Mo (space group Im-3m)", "change_of_net_moment_muB": 0.0}, "structure": {"cell": {"a": 5.809, "c": 3.735}, "sites": [["Mo", "3f", 0.414, 0, 0], ["Ni", "3g", 0.7492, 0, 0.5], ["P", "1a", 0, 0, 0], ["P", "2d", "1/3", "2/3", 0.5]], "relaxed_in": "r²SCAN", "starting_structure": "a measured one from the Crystallography Open Database"}, "ground_state": {"method": "r²SCAN", "program": "dft", "energy_above_hull_meV_per_atom": 0, "magnetic_order": "none"}, "notes_on_the_results": {"notes": ["Relaxing moves the nearest atoms: 5 P by 0.05 Å inwards; 6 Ni by 0.02 Å inwards.", "A learned potential (PET-OMat) gave DFT its first guess, and found no other low minimum by pushing the atoms around this vacancy.", "The remaining notes are on the crystal's structure and ground state.", "Learned potentials relaxed some other structures of this formula and put them higher, and DFT didn't calculate them, so one may still be lower."]}, "run_times": {"this_property": ["The learned potential PET-OMat, relaxations of a supercell with a vacancy (53 atoms, 1 defect position): 22 s on 16 vCPUs (AMD EPYC).", "r²SCAN relaxation in a fixed cell, 2 runs (3×3×3 k-mesh): 39 s (54 atoms, 4 steps) and 42 s (53 atoms, 5 steps) on 16 vCPUs (AMD EPYC).", "r²SCAN single point, 4 runs (53 atoms): from 29 s (3×3×3 k-mesh) to 2.1 min (6×6×6 k-mesh) on 16 vCPUs (AMD EPYC), summing to 4.2 min.", "r²SCAN single point, 2 runs (9 atoms): 11 s (162 k-points) and 34 s (1,296 k-points) on 4 vCPUs (AMD EPYC).", "Together these used 98 vCPU-minutes.", "Its runs, timed or not, include those on the perfect crystal, but not any shared ones behind its element's energy."]}}